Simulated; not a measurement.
{"material": "A free film of polar orthorhombic (Pca2₁) HfO2 with (001) faces, 2 layers of cations thick, with its lattice free, bare", "series": ["A free film of polar orthorhombic (Pca2₁) HfO2 with (001) faces, 2 layers of cations thick, bare. What changes is the strain.", "A free film of polar orthorhombic (Pca2₁) HfO2 with (001) faces, with its lattice free, bare. What changes is the thickness.", "A free film of HfO2 with faces that come from the fluorite cube's {100}, 2 layers of cations thick, with its lattice free, bare. What changes is the phase and its face.", "A free film of a compound in the phase polar orthorhombic (Pca2₁) with (001) faces, 2 layers of cations thick, with its lattice free, bare. What changes is the compound."], "method": "Plane-wave PAW DFT in VASP 6.6.1, with static nuclei and a 600 eV cutoff, on a neutral periodic film of Hf4O8 with 14 Å of vacuum and a dipole correction. It was cut from the crystal's r²SCAN+rVV10 structure (indexed on a cell of 5.225, 5.015 and 5.038 Å at 90.0°, 90.0° and 90.0°), with a face of 5.015 × 5.225 Å at 90.0°. Energies are on a 2×2 k-mesh that is shifted off Γ. Levels are on a 2×2 one with Γ, which can miss a band's edge, and so are HSE06's energies, as differences from r²SCAN+rVV10's. One-shot HSE06 is HSE06's energy and levels on r²SCAN+rVV10's orbitals, without self-consistency. There is no vibrational energy, substrate or electrode. It began as the film that was found at that lattice with the help of the learned potential PET-MAD, whose search is in its own record, and r²SCAN+rVV10 then relaxed its atoms and its face's cell, with steps from PET-MAD. Areas are those before that, and its bonds are compared with the crystal's with that strain undone. Every atom was free, with no symmetry. The other functionals' values are single points on that structure and on its crystal's. By our own marks, a film keeps its phase if at most a twentieth of its middle layers' bonds break, as few are new, and as vectors they lie within 0.35 Å of the crystal's on average. A bond that moves by over 1.2 Å counts as broken.", "known_errors": ["r²SCAN+rVV10's bare surface energies, as means over Wulff shapes, against 17 measured on oxides, nearly all by calorimetry on powders: 28% off on average (our mark is 25%), and 7 are too large in size; the changes between them are 79% off (mark 50%), and 37 of 49 go the right way. This missed our marks. The measurements disagree too: monoclinic ZrO2 has 3.45 J/m² by its heat of solution (Radha et al., 2009), and 1.93 by that of adsorbing water (Drazin and Castro, 2015).", "r²SCAN+rVV10's shifts of the outer atoms, against 18 from diffraction on TiO2, Al2O3, MgO and ZnO: 64% off on average (our mark is 40%), and 12 are too large in size; 16 of 18 have the right sign. This missed our marks.", "The crystals' ionisation energies in HSE06, one-shot or self-consistent, against 9 from photoemission on oxides and GaN: 7% off on average (our mark is 10%), and 3 are too large in size; the changes between them are 71% off (mark 50%), and 24 of 27 go the right way. This missed our marks.", "A search with twice the effort, from another seed, found a lower form, by over 0.02 J/m², in 0 of 40 bare films that keep their phase. The largest gain was 0.00 J/m², or 0% of their mean surface energy.", "The records give the forms so found, but a film with no such start may have missed as much.", "In PBEsol, Quantum ESPRESSO's energies for each area differ from VASP's by 1.1% on average, in 82 of our bare films.", "On average over the 348 of our bare HfO2 films that had both, one-shot HSE06 differs from self-consistent HSE06 by 0.3% in the energy for each area, +0.05 eV (+0.6%) in the ionisation energy and +0.13 eV (+2.5%) in the gap.", "Another code, our DFT code, with its own PAW files, puts the polar, antipolar and tetragonal crystals' r²SCAN+rVV10 energies over the monoclinic's within 2.1 meV per cation of VASP's, and within 3.5%."], "doubts": ["Some of these results are doubtful; see the notes after them."], "thickness_at_the_crystal's_density_nm": 0.5, "r²SCAN+rVV10_phase": "Of the 14 bonds that its middle has as cut, it has broken 1, and it has made 1 new. As vectors they lie 0.73 Å from the crystal's. The coordination there is 4.9. So it has left its phase, as it was cut.", "energies": {"about": "The film's energy over that of its crystal, for the area of its two faces, so it's their mean.", "excess_energy_J_per_m2": {"r²SCAN+rVV10": 1.082, "r²SCAN": 0.84, "PBEsol": 0.781, "LDA": 1.023, "one-shot HSE06": 0.67, "HSE06": 0.668, "spread_as_percent_of_the_main_value": 38}, "the_compound's_usual_phase": "monoclinic (P2₁/c)", "the_film's_energy_over_that_phase's_crystal_meV_per_cation": {"r²SCAN+rVV10": 929.2, "r²SCAN": 748.8, "PBEsol": 699.0, "LDA": 885.1, "one-shot HSE06": 619.7, "HSE06": 619.0}, "its_own_crystal's_part_of_that_meV_per_cation": {"r²SCAN+rVV10": 44.8, "r²SCAN": 61.7, "PBEsol": 60.0, "LDA": 48.6, "one-shot HSE06": 71.9, "HSE06": 72.4}}, "r²SCAN+rVV10_stress": {"principal_strains_percent": [8.26, -10.45], "energy_gained_by_freeing_the_lattice_meV_per_cation": 511.6}, "r²SCAN+rVV10_polarisation": {"the_crystal's_bound_charge_by_formal_charges": "0.91 e on each face of the cell (56 μC/cm²), positive on the bottom"}, "levels_eV": {"the_top's_vacuum_over_the_bottom's": {"r²SCAN+rVV10": 0.0, "r²SCAN": 0.0, "PBEsol": 0.0, "LDA": 0.0, "HSE06": 0.0}, "about_the_edges": "Against the vacuum beside each face. The film's own edges are its last filled and first empty levels, wherever in the film they lie.", "the_film's_own_edges": {"r²SCAN+rVV10": {"top": {"ionisation_energy": 8.75, "electron_affinity": 3.15}, "bottom": {"ionisation_energy": 8.75, "electron_affinity": 3.15}, "gap": 5.61}, "one-shot HSE06": {"top": {"ionisation_energy": 9.54, "electron_affinity": 2.63}, "bottom": {"ionisation_energy": 9.54, "electron_affinity": 2.63}, "gap": 6.91}, "HSE06": {"top": {"ionisation_energy": 9.53, "electron_affinity": 2.75}, "bottom": {"ionisation_energy": 9.53, "electron_affinity": 2.75}, "gap": 6.79}}}, "r²SCAN+rVV10_structure": {"about": "Coordinations are Hoppe's effective ones, with their weighted bond lengths. An anion's charge is Bader's, with its hydrogens'. A face's anions are those down to 1.2 Å under its outer layer of cations.", "space_group_within_0.05_A": "Pmmn", "its_cut_leaves_two_like_faces": false, "the_crystal": {"coordination": 6.8, "bond_A": 2.131, "bader_charge_e": 2.66, "anions": ["4 O on 3 cations at 2.10 Å, -1.32 e", "4 O on 4 cations at 2.17 Å, -1.34 e"]}, "layers_of_cations_from_the_top": {"coordination": [4.9, 4.9], "bond_A": [2.043, 2.043], "bader_charge_e": [2.58, 2.58]}, "spacings_between_them_A": [2.388], "their_changes_from_the_crystal's_percent": [-5.2], "each_face's_anions_and_any_foreign_ones_inside": {"top": ["2 O on 2 cations at 1.95 Å, -1.22 e", "2 O on 4 cations at 2.21 Å, -1.37 e"], "bottom": ["2 O on 2 cations at 1.95 Å, -1.22 e", "2 O on 4 cations at 2.21 Å, -1.37 e"]}, "cell_A": [[5.062, -0.458, 0.0], [-0.477, 5.06, 0.0], [0.0, 0.0, 18.5]], "fractional_positions": {"O": "0.9988 0.2498 0.6227; 0.4988 0.7498 0.6227; 0.9987 0.7499 0.5258; 0.4987 0.2499 0.5258; 0.9987 0.2499 0.4742; 0.4987 0.7499 0.4742; 0.4987 0.2499 0.3773; 0.9987 0.7499 0.3773", "Hf": "0.7487 0.9999 0.5645; 0.2487 0.4999 0.5645; 0.2487 0.9999 0.4355; 0.7487 0.4999 0.4355"}}, "notes_on_the_results": {"doubts": ["This film has left the phase that it was cut from, so its values are those of what it became, and its energy for each area isn't that phase's surface energy. ", "It had left that phase before its lattice was freed."]}, "run_times": ["a crystal's r²SCAN+rVV10 relaxation in VASP, with steps from PET-MAD, 6 runs (12 atoms): 264 to 519 s each on 8 vCPUs (AMD EPYC).", "a search of the faces with the learned potential PET-MAD, 2 runs (12 atoms): 175 to 338 s each on 16 vCPUs (AMD EPYC).", "a film's r²SCAN+rVV10 relaxation in VASP, with steps from PET-MAD, 6 runs (12 atoms): 164 to 1,021 s each on 8 vCPUs (AMD EPYC, Intel Xeon).", "relaxations with the learned potential PET-MAD (12 atoms): 30 s on 8 vCPUs (AMD EPYC).", "a film's single points in VASP, in r²SCAN+rVV10, r²SCAN, PBEsol and the LDA, with Bader's charges by critic2 (12 atoms): 227 s on 8 vCPUs (AMD EPYC).", "a film's one-shot HSE06 single point in VASP, after one in r²SCAN+rVV10 (12 atoms): 97 s on 16 vCPUs (AMD EPYC).", "a film's HSE06 single point in VASP, after one in r²SCAN+rVV10 (12 atoms): 356 s on 16 vCPUs (AMD EPYC).", "a crystal's single points in VASP, in r²SCAN+rVV10, r²SCAN, PBEsol and the LDA, with Bader's charges by critic2, 2 runs (12 atoms): 144 to 257 s each on 8 vCPUs (AMD EPYC).", "a crystal's one-shot HSE06 single point in VASP, after one in r²SCAN+rVV10, 3 runs (12 atoms): 109 to 135 s each on 8 vCPUs (AMD EPYC).", "a crystal's HSE06 single point in VASP, after one in r²SCAN+rVV10 (12 atoms): 427 s on 16 vCPUs (AMD EPYC).", "a crystal's HSE06 single point in VASP, after one in r²SCAN+rVV10, 2 runs (12 atoms): 583 to 599 s each on 32 vCPUs (AMD EPYC).", "a crystal's r²SCAN+rVV10 relaxation in VASP, with steps from PET-MAD, 3 runs (12 to 24 atoms): 415 to 482 s each on 16 vCPUs (AMD EPYC).", "a crystal's single points in VASP, in r²SCAN+rVV10, r²SCAN, PBEsol and the LDA, with Bader's charges by critic2 (12 atoms): 176 s on 16 vCPUs (AMD EPYC)."]}